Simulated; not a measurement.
{"formula": "MnAgAuZn", "space_group": "F-43m", "property": "Mössbauer parameters", "of": {"nucleus": "197Au"}, "method": {"name": "r²SCAN", "program": "dft", "known_error": "In our tests on ten salts, and no alloy, its splittings missed the measured ones by 0.4 mm/s on average, and by as much where they were small."}, "notes": ["The parameters are for atoms at rest. They are calculated with harder PAW data than usual. Velocities are for the γ ray of 77.3 keV.", "The hyperfine field rests on the calculated magnetic order, leaves out its orbital and dipolar parts, which can be as large, and isn't given as a value. It has hardly been tested at this nucleus, and may be several times off.", "The line was fitted to shifts from −1.47 to +2.45 mm/s, so one outside that range may be further off.", "The values leave out spin–orbit coupling.", "The remaining notes are on the crystal's structure and ground state.", "r²SCAN can give a metal moments that are too large, or that the real one lacks, and can choose the wrong order."], "structure": {"cell": {"a": 6.343}, "sites": [["Mn", "4a", 0, 0, 0], ["Ag", "4c", 0.25, 0.25, 0.25], ["Au", "4d", 0.75, 0.75, 0.75], ["Zn", "4b", 0.5, 0.5, 0.5]], "relaxed_in": "r²SCAN", "starting_structure": "a calculated one from the Alexandria database"}, "values": {"sites": {"Au": {"isomer_shift_mm_per_s": null, "quadrupole_splitting_mm_per_s": 0, "contact_hyperfine_field_T": null}}}, "ground_state": {"method": "r²SCAN", "program": "dft", "energy_above_hull_meV_per_atom": 45, "magnetic_order": "ferromagnetic"}, "notes_on_the_results": {"notes": ["At Au the isomer shift comes out as +3.44 mm/s.", "At Au the calculation gives a contact hyperfine field of −182.9 T, counted as positive along the crystal's net spin moment.", "By Löwdin's projections, Au's d orbitals hold 9.73 electrons. These counts move charge from anions to cations, so they compare only between sites with like neighbours, and to about 0.03 electron.", "The isomer shift is against a source in Pt, from the density at the nucleus by a straight line that is fitted to the measured shifts of 12 sites. It misses those by nearly a fifth of their range, so the shift isn't given as a value."]}, "run_times": {"this_property": ["r²SCAN single point with electric field gradients (4 atoms, 25×25×25 k-mesh, spin-polarised, 800 eV cutoff): 2.3 min on 16 vCPUs (Intel Xeon).", "r²SCAN single point with electric field gradients (4 atoms, 18×18×18 k-mesh, spin-polarised, 800 eV cutoff): 2.8 min on 4 vCPUs (Intel Xeon).", "r²SCAN single point (4 atoms, 16×16×16 k-mesh, spin-polarised): 87 s on 4 vCPUs (Intel Xeon).", "Together these used 54 vCPU-minutes."]}}